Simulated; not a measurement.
{"formula": "LiTlNpCl6", "space_group": "P-31c", "property": "magnetic ordering temperature, exchange couplings and magnons", "method": {"name": "r²SCAN+U (U = 1 eV on Np) fit to collinear orders' energies, with a classical Monte Carlo", "program": "The DFT code and UppASD 6.0.2", "known_error": "Our tests had too few crystals with such spins to give its error."}, "notes": ["These values belong to the calculated collinear order, which may well not be the real one, and another order would have others.", "The couplings are from the energies of collinear orders, with the relaxed crystal held. 9 runs were made, in cells of up to 36 atoms. The k-meshes have 8 to 32 points.", "The Curie–Weiss temperature is much rougher than an ordering temperature, and can have the wrong sign where couplings compete.", "With the same couplings, quantum spins S would have mean-field and Curie–Weiss temperatures (S + 1)/S times as large as these classical ones.", "With a U the couplings and magnons may still be too strong. Classical spins order too low, which can hide that in the temperature.", "The remaining notes are on the crystal's structure and ground state.", "The ground state's moments on neptunium are the spins alone, without the orbital moments that spin–orbit coupling brings. The real moments on neptunium, and their order, may be quite different, or they may vanish.", "With spin–orbit coupling a gap in r²SCAN+U is usually too narrow, so it needn't be nearer the real one than the gap without.", "r²SCAN+U can choose the wrong magnetic order, or give one to a crystal that really has none."], "caution": "Some of these results are doubtful; see the notes after them.", "values": {"curie_temperature_K": null}, "structure": {"cell": {"a": 6.742, "c": 14.094}, "sites": [["Li", "2c", "1/3", "2/3", 0.25], ["Tl", "2b", 0, 0, 0], ["Np", "2d", "2/3", "1/3", 0.25], ["Cl", "12i", -0.0027, 0.3649, 0.6448]], "relaxed_in": "r²SCAN+U (U = 1 eV on Np)", "starting_structure": "a calculated one from the Alexandria database"}, "ground_state": {"method": "r²SCAN+U", "program": "dft", "energy_above_hull_meV_per_atom": 1, "magnetic_order": "ferromagnetic", "kind_of_order_is_decided_in_this_method": false}, "notes_on_the_results": {"notes": ["The fit is too poor for any of the figures below to be given as a value. Such a misfit comes from couplings of more than two spins, from orbitals that are filled differently in different orders, or from longer couplings than could be fitted.", "They are fitted to E = −Σ J e·e over pairs of unit vectors, so a positive J favours parallel spins. There are 2 couplings, out to 8.1 Å, which take in those of longer bonds. The fit misses the energies by 0.01 meV per spin, where those energies span 0.17 meV per spin. The spins are Np 3.0 μB, by the orders' net moments. Spin–orbit coupling is left out, and the functional describes the f moments of Np badly, so what follows may be far from the truth.", "The chief couplings in meV, each with the first atom's number of such neighbours: Np–Np +0.04 (6 at 6.74 Å), +0.01 (6 at 8.05 Å).", "All of one atom's couplings add up to: Np +0.26 meV.", "In the model this order is stable against every small turn, so no spiral, canting or other order lies lower.", "In a classical Monte Carlo (UppASD) it orders at 0.73 K, against 1.00 K in mean field. The Curie–Weiss temperature is +1.00 K for these classical spins.", "Magnons, by UppASD's linear spin-wave theory without anisotropy: their band is 0.25 meV wide, and the stiffness D of ħω = Dq² is 1.2 meV Å², the geometric mean of three principal values that run from 0.61 to 1.8. That is an exchange stiffness A of 0.01 pJ/m.", "The remaining notes are on the crystal's structure and ground state.", "The magnetic order is undecided, since the lowest states are too close to rank with confidence.", "The gap depends on the order: in r²SCAN+U and on the same k-points, another state, with opposed spins and no net moment, has a gap that is 0.06 eV wider."]}, "run_times": {"this_property": ["r²SCAN+U single point, 2 runs (18 atoms, 32 k-points, spin-polarised): 80 s to 1.7 min each on 4 vCPUs (Intel Xeon).", "r²SCAN+U single point, 7 runs (36 atoms, spin-polarised): from 24 s (8 k-points) to 89 s (12 k-points) on 16 vCPUs, summing to 6.5 min.", "UppASD, classical Heisenberg Monte Carlo temperature scan with the model's ground state and spin waves (2 spins and 12 couplings per cell, supercells of some thousands of spins): 22 s on 16 vCPUs (AMD EPYC).", "Together these used 2.0 vCPU-hours."]}}